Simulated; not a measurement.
{"formula": "Cu6AuAl", "space_group": "P-6m2", "property": "relaxed structure and formation energy", "method": {"name": "r²SCAN", "program": "dft", "known_error": "On alloys and other crystals with few anions or none in our tests, it missed measured formation enthalpies by 0.05 eV per atom and volumes by 1.5% on average. Its competing phases and elements may have used any of our builds. Put on one zero, their energies agreed within 0.13 meV per atom in nine of ten, but about one magnetic run in fifty ended in another state."}, "notes": ["A learned potential took the relaxation's first steps, and DFT finished it. No distortion of lower symmetry was looked for, except any that an order of spins or orbitals brings, so the crystal may be unstable against one.", "The values with spin–orbit coupling rest on a further run, with no atom moved. All the others leave it out.", "The hull is built from a list of measured and predicted phases of these elements, in the same method. Most of those were relaxed by a learned potential and then loosely by DFT, which in a few left the potential's cell as it was.", "In our tests the cohesive energies of 22 transition metals missed by 0.4 eV per atom on average, and a compound carries its elements' errors in proportion.", "The states at the Fermi level are averaged over about 0.1 eV.", "A label such as Cu1 counts that element's sites, in the structure's order.", "The formation energy is relative to fcc Cu, fcc Au and fcc Al.", "Our list of phases has no other structure of this formula, so none was compared."], "values": {"formation_energy_eV_per_atom": -0.098, "energy_above_hull_meV_per_atom": 25, "cohesive_energy_eV_per_atom": 3.9, "band_gap_eV": 0.0, "states_at_fermi_level_per_eV_per_atom": 0.26, "unenhanced_sommerfeld_coefficient_mJ_per_K2_per_mol_of_atoms": 0.61, "density_g_per_cm3": 9.96, "volume_Å3_per_atom": 12.62, "magnetic_order": "none", "formation_energy_with_spin_orbit_eV_per_atom": -0.105, "band_gap_with_spin_orbit_eV": 0.0, "states_at_fermi_level_with_spin_orbit_per_eV_per_atom": 0.26, "dimensions_of_bonding": 3, "is_polar": false, "nearest_neighbours_Å": {"Cu–Cu": 2.51, "Cu–Al": 2.61, "Cu–Au": 2.62}, "neighbours": {"Cu1": "8 Cu (4 at 2.59, 2 at 2.61 and 2 at 2.63 Å), 2 Al at 2.61 Å and 2 Au at 2.62 Å [anticuboctahedron]", "Cu2": "8 Cu (2 at 2.51, 4 at 2.59 and 2 at 2.73 Å), 2 Al at 2.62 Å and 2 Au at 2.64 Å [anticuboctahedron]", "Au": "12 Cu (6 at 2.62 and 6 at 2.64 Å) [anticuboctahedron]", "Al": "12 Cu (6 at 2.61 and 6 at 2.62 Å) [anticuboctahedron]"}, "shortest_distances_of_other_pairs_Å": {"Au–Al": 3.7}, "lowest_mixture_of_other_formulas": [{"formula": "Cu5Al", "space_group": "P-62m", "share_of_atoms": 0.5, "formation_energy_eV_per_atom": -0.137, "structure_is_from": "Alexandria"}, {"formula": "Cu3Au", "space_group": "Pm-3m", "share_of_atoms": 0.333, "formation_energy_eV_per_atom": -0.041, "structure_is_from": "the Materials Project"}, {"formula": "Cu2AuAl", "space_group": "Pmmn", "share_of_atoms": 0.167, "formation_energy_eV_per_atom": -0.245, "structure_is_by_analogy": true}], "energy_above_that_mixture_meV_per_atom": 25}, "structure": {"cell": {"a": 5.24, "c": 4.244}, "sites": [["Cu", "3j", 0.5005, 0.4995, 0], ["Cu", "3k", 0.8265, 0.1735, 0.5], ["Au", "1a", 0, 0, 0], ["Al", "1d", "1/3", "2/3", 0.5]], "relaxed_in": "r²SCAN", "before_relaxation": {"source": "a calculated one from the Alexandria database", "space_group": "P-6m2", "cell": {"a": 5.287, "c": 4.329}, "sites": [["Cu", "3j", 0.4999, 0.5001, 0], ["Cu", "3k", 0.8272, 0.1728, 0.5], ["Au", "1a", 0, 0, 0], ["Al", "1d", "1/3", "2/3", 0.5]]}}, "notes_on_the_results": {"notes": ["The relaxed crystal is itself among the listed phases, one from Alexandria.", "No lower state came from starting with parallel spins."]}, "run_times": {"relaxation_and_ground_state": ["The learned potential PET-MAD, first guess at the structure, which DFT may not use (8 atoms): 15 s on 4 vCPUs (AMD EPYC).", "r²SCAN single point, 5 runs (8 atoms): from 5 s (392 k-points, light settings) to 12 s (1,200 k-points) on 4 vCPUs (AMD EPYC), summing to 44 s.", "r²SCAN relaxation (8 atoms, 441 k-points, 4 steps): 7 s on 4 vCPUs (AMD EPYC).", "r²SCAN relaxation (8 atoms, 1,200 k-points, 4 steps): 13 s on 16 vCPUs (AMD EPYC).", "r²SCAN single point with band energies (8 atoms, 576 k-points, bands at 209 k-points): 16 s on 4 vCPUs (AMD EPYC).", "r²SCAN single point with density of states (8 atoms, 252 k-points, 2,016-point k-mesh for the density of states): 11 s on 4 vCPUs (AMD EPYC).", "r²SCAN+SOC single point with density of states (8 atoms, 252 k-points, 2,016-point k-mesh for the density of states): 19 s on 16 vCPUs (AMD EPYC).", "Together these used 15 vCPU-minutes."]}}